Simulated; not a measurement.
{"formula": "C3S8", "space_group": "P-1", "property": "band gap", "method": {"name": "HSE06, without phonons or spin–orbit coupling, but for the values that name the coupling", "program": "dft", "known_error": ""}, "notes": ["HSE06's band edges were sought on its k-mesh, at points where the ground state's bands lie at or near their edges, and where its own levels pointed to a narrower gap. So a place that symmetry doesn't fix is usually taken from those bands, and is only rough.", "Coordinates of k are in the reciprocal axes of the conventional cell."], "values": {"band_gap_eV": 2.18, "gap_type": "indirect", "valence_top_at": "zone-boundary point k = (0.5, 0, −0.5)", "conduction_bottom_at": "near k = (0.01, −0.39, 0.56)", "least_direct_gap_eV": 2.52, "least_direct_gap_at": "zone-boundary point k = (0, 0.5, −0.5)", "band_gap_with_spin_orbit_eV": 2.18}, "structure": {"cell": {"a": 4.321, "b": 9.102, "c": 11.715, "alpha": 101.72, "beta": 96.02, "gamma": 92.89}, "sites": [["C", "2i", 0.1416, 0.4694, 0.3116], ["C", "2i", 0.1775, 0.2923, 0.6795], ["C", "2i", 0.2125, 0.3624, 0.7952], ["S", "2i", 0.0265, 0.528, 0.8289], ["S", "2i", 0.0526, 0.6219, 0.4148], ["S", "2i", 0.108, 0.9545, 0.663], ["S", "2i", 0.1829, 0.1204, 0.9366], ["S", "2i", 0.3366, 0.9405, 0.8245], ["S", "2i", 0.3532, 0.13, 0.6163], ["S", "2i", 0.3628, 0.338, 0.3442], ["S", "2i", 0.4363, 0.3062, 0.9108]], "relaxed_in": "r²SCAN+rVV10", "starting_structure": "a measured one from the Crystallography Open Database"}, "ground_state": {"method": "r²SCAN+rVV10", "program": "dft", "energy_above_hull_meV_per_atom": 226, "band_gap_eV": 1.52, "magnetic_order": "none"}, "notes_on_the_results": {"notes": ["Spin–orbit coupling doesn't change the gap in r²SCAN on this structure, and so is taken not to change HSE06's."]}, "run_times": {"this_property": ["HSE06 single point with band energies (22 atoms, 24 k-points, bands at 6 k-points): 16 s on 32 vCPUs (AMD EPYC).", "r²SCAN single point, 2 runs (22 atoms): 21 s (24 k-points) and 23 s (96 k-points) on 4 vCPUs.", "r²SCAN single point with band energies, 3 runs (22 atoms, 24 k-points): from 17 s (bands at 30 k-points) to 48 s (bands at 123 k-points) on 4 vCPUs, summing to 1.8 min.", "r²SCAN+SOC single point with band energies (22 atoms, 24 k-points, with a search for the band edges over many further k-points): 22 s on 16 vCPUs (AMD EPYC).", "Together these used 24 vCPU-minutes.", "Of these, the runs added for a study of the band edges with spin–orbit coupling (methods run: r²SCAN, r²SCAN+SOC) used 16 vCPU-minutes.", "A calculation may also rest on runs that weren't added for it."]}}